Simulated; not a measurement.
{"formula": "K2UZr2Te6", "space_group": "C2/m", "property": "band gap", "method": {"name": "HSE06, without phonons or spin–orbit coupling", "program": "dft", "known_error": "In our tests HSE06 left no gap in two magnets that are measured to have one of about 1 eV or more."}, "notes": ["The calculation keeps the crystal's symmetry, so it could miss a gap that needs orbitals or charges to order, or atoms to pair.", "The remaining notes are on the crystal's structure and ground state.", "A partly filled 5f shell has several states in r²SCAN, and a calculation can end in one that is up to 0.1 eV per atom above the lowest, with another gap and another ranking of the magnetic orders. In our tests, r²SCAN's volumes for metals with moments on uranium ran from 4% too small to 7% too large.", "DFT can miss strong correlation in the 5f bands of uranium, so the real states at the Fermi level may be quite different.", "r²SCAN+rVV10 can give a metal moments that are too large, or that the real one lacks, and can choose the wrong order."], "caution": "Some of these results are doubtful; see the notes after them.", "structure": {"cell": {"a": 7.279, "b": 12.683, "c": 8.688, "beta": 105.56}, "sites": [["K", "4g", 0, 0.16, 0], ["U", "2c", 0, 0, 0.5], ["Zr", "4h", 0, 0.3323, 0.5], ["Te", "4i", 0.2889, 0, 0.2909], ["Te", "8j", 0.2434, 0.1741, 0.7092]], "relaxed_in": "r²SCAN+rVV10", "starting_structure": "a calculated one from the Alexandria database"}, "values": {"band_gap_eV": 0.0}, "ground_state": {"method": "r²SCAN+rVV10", "program": "dft", "energy_above_hull_meV_per_atom": 25, "band_gap_eV": 0.0, "band_gap_with_spin_orbit_eV": 0.0, "magnetic_order": "antiferromagnetic", "kind_of_order_is_decided_in_this_method": false}, "notes_on_the_results": {"notes": ["HSE06's state is the lower of two that were found with the d or f orbitals filled differently, by 2 meV per atom.", "The remaining notes are on the crystal's structure and ground state.", "The ground state's moments on uranium are the spins alone, without the orbital moments that spin–orbit coupling brings. The real moments on uranium, and their order, may be quite different, and in many such metals they vanish.", "The magnetic order is undecided, since the lowest states are too close to rank with confidence."]}, "run_times": {"this_property": ["HSE06 single point with band energies, 4 runs (22 atoms, 12 k-points, bands at 9 k-points, spin-polarised): 24 to 66 min each on 32 vCPUs (Intel Xeon), summing to 3.1 h.", "PBEsol+U single point, 3 runs (22 atoms, 4 k-points, spin-polarised): 42 s to 6.2 min each on 4 vCPUs (Intel Xeon), summing to 9.3 min.", "PBEsol+U search for the lowest filling of the orbitals (22 atoms, 4 k-points, spin-polarised, light settings): 5.8 min on 4 vCPUs (Intel Xeon).", "Together these used 99 vCPU-hours."]}}